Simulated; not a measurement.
{"material": "Si₀.₈₄₃₇₅Ge₀.₁₅₆₂₅/Si₀.₁₅₆₂₅Ge₀.₈₄₃₇₅ on Si₀.₇₅Ge₀.₂₅(001)", "family": "junctions of silicon, germanium and tin", "design": {"substrate": "Si0.75Ge0.25", "face": "001", "first": "Si0.84375Ge0.15625", "second": "Si0.15625Ge0.84375"}, "junction": "Si₀.₈₄₃₇₅Ge₀.₁₅₆₂₅/Si₀.₁₅₆₂₅Ge₀.₈₄₃₇₅ on Si₀.₇₅Ge₀.₂₅(001)", "substrate": "Si0.75Ge0.25", "face": "001", "method": "VASP. Each layer is strained to the substrate's lattice and relaxed in r²SCAN+rVV10. Its band edges are HSE06's, plus the shift that spin–orbit coupling gives the valence edge in r²SCAN. A superlattice of the two, relaxed in r²SCAN, lines them up. An alloy's conduction edge is the centre of its lowest unfolded valley. Its valence edge comes from the centre of its cell's three top levels, split again by the standard three-band formula, with its parents' calculated splitting under this strain and the cell's own strength of spin–orbit coupling.", "check_against_measurements": {"summary": "Against 19 measured junctions on (001), the barrier for holes missed by 0.10 eV on average, which passed narrowly. Most were measured by only one laboratory each, 17 have pure silicon as one side, and only three differ in tin, by up to 10%. The four barriers for electrons all join silicon to alloys with at most 35% germanium, so those in germanium-rich or tin alloys are unchecked, as are junctions of germanium with its tin alloys, the (110) face and the gaps.", "properties": {"barrier for holes": {"bar": "met", "least_change_taken_as_resolved": "0.2 eV"}, "barrier for electrons": {"bar": "missed, with only four measured junctions against the six needed, though those were 0.05 eV off on average", "least_change_taken_as_resolved": "0.2 eV"}}}, "limits": "The atoms are at rest and the interfaces abrupt. Each layer is taken as coherent and uniform, whether or not it could be grown so. This method's gaps are mostly too small, by up to about 0.3 eV in cubic III–V compounds, 0.5 in cubic II–VI ones and 0.9 in ZnO, so it can close a narrow gap that is really open. Against the centre of the top levels in cells of 256 atoms, in r²SCAN without spin–orbit coupling, an alloy's valence edge was mostly within 0.04 eV, but up to 0.12 too low in alloys of very unlike anions, whose highest, partly localised level lay up to 0.18 above it. The small cell also mixes the valleys, so the conduction edge can lie 0.3 eV above the cell's lowest level, and is then uncertain by about 0.1.", "definition": "A barrier is the step in energy that a carrier meets in passing from the first layer into the second, as the mean of the superlattice's two interfaces. For electrons it is the second layer's conduction edge less the first's, and for holes the first layer's valence edge less the second's.", "barriers_eV": {"HSE06": {"electrons": 0.343, "holes": -0.612}, "HSE06 with spin–orbit coupling": {"electrons": 0.343, "holes": -0.679}}, "alignment_as_calculated": "of type II, with electrons in the first layer and holes in the second, whose edges lie 0.33 eV apart", "first_layer": {"material": "Si0.84375Ge0.15625", "cell": "one special quasirandom structure of 32 atoms", "unstrained_a_by_Vegards_law_A": 5.466, "mean_strain_in_plane_percent": 0.37, "strain_along_growth_axis_percent": -0.44, "mean_tensile_stress_in_plane_GPa": 0.8, "mean_bond_lengths_A": {"Ge–Ge": 2.436, "Si–Ge": 2.392, "Si–Si": 2.359}, "band_gap_eV": {"HSE06": 1.028, "HSE06 with spin–orbit coupling": 1.009}, "HSE06_valleys_above_conduction_edge_eV": {"Δ": [0.08, 0.08, 0.0], "X": [0.17, 0.16, 0.11], "L": [0.91, 0.91, 0.91, 0.92], "Γ": [2.15]}, "splitting_of_top_two_valence_bands_from_its_parents_under_this_strain_eV": 0.035, "small_cells_own_highest_level_above_the_valence_edge_eV": 0.002, "structure_before_relaxing": {"cell_A": [[7.758, 0.0, 0.0], [0.0, 7.758, 0.0], [0.0, 0.0, 10.895]], "symbols": ["Si", "Si", "Si", "Si", "Si", "Si", "Si", "Si", "Si", "Si", "Si", "Ge", "Si", "Si", "Si", "Ge", "Ge", "Si", "Si", "Si", "Si", "Si", "Si", "Si", "Si", "Ge", "Si", "Si", "Si", "Si", "Si", "Ge"], "positions_A": [[0.0, 0.0, 0.681], [1.94, 0.0, 2.043], [1.94, 1.94, 3.405], [0.0, 1.94, 4.766], [0.0, 0.0, 6.128], [1.94, 0.0, 7.49], [1.94, 1.94, 8.852], [0.0, 1.94, 10.214], [0.0, 3.879, 0.681], [1.94, 3.879, 2.043], [1.94, 5.819, 3.405], [0.0, 5.819, 4.766], [0.0, 3.879, 6.128], [1.94, 3.879, 7.49], [1.94, 5.819, 8.852], [0.0, 5.819, 10.214], [3.879, 0.0, 0.681], [5.819, 0.0, 2.043], [5.819, 1.94, 3.405], [3.879, 1.94, 4.766], [3.879, 0.0, 6.128], [5.819, 0.0, 7.49], [5.819, 1.94, 8.852], [3.879, 1.94, 10.214], [3.879, 3.879, 0.681], [5.819, 3.879, 2.043], [5.819, 5.819, 3.405], [3.879, 5.819, 4.766], [3.879, 3.879, 6.128], [5.819, 3.879, 7.49], [5.819, 5.819, 8.852], [3.879, 5.819, 10.214]]}, "structure_after_relaxing": {"cell_A": [[7.758, 0.0, 0.0], [0.0, 7.758, 0.0], [0.0, 0.0, 10.884]], "symbols": ["Si", "Si", "Si", "Si", "Si", "Si", "Si", "Si", "Si", "Si", "Si", "Ge", "Si", "Si", "Si", "Ge", "Ge", "Si", "Si", "Si", "Si", "Si", "Si", "Si", "Si", "Ge", "Si", "Si", "Si", "Si", "Si", "Ge"], "positions_A": [[0.001, 0.024, 0.701], [1.919, 0.009, 2.066], [1.937, 1.942, 3.417], [0.003, 1.939, 4.774], [0.003, 0.027, 6.143], [1.943, 0.011, 7.478], [1.94, 1.94, 8.84], [0.004, 1.937, 10.201], [0.023, 3.856, 0.68], [1.942, 3.868, 2.045], [1.959, 5.816, 3.386], [0.003, 5.819, 4.773], [-0.0, 3.852, 6.137], [1.939, 3.869, 7.472], [1.935, 5.819, 8.793], [0.004, 5.822, 10.199], [3.879, 0.029, 0.696], [5.84, 0.01, 2.067], [5.822, 1.919, 3.437], [3.876, 1.936, 4.767], [3.876, 0.004, 6.122], [5.815, 0.011, 7.479], [5.819, 1.944, 8.845], [3.876, 1.96, 10.18], [3.855, 3.851, 0.674], [5.816, 3.869, 2.045], [5.799, 5.839, 3.407], [3.876, 5.823, 4.765], [3.879, 3.875, 6.116], [5.819, 3.869, 7.473], [5.823, 5.816, 8.799], [3.876, 5.797, 10.176]]}}, "second_layer": {"material": "Si0.15625Ge0.84375", "cell": "one special quasirandom structure of 32 atoms", "unstrained_a_by_Vegards_law_A": 5.616, "mean_strain_in_plane_percent": -2.31, "strain_along_growth_axis_percent": 1.59, "mean_tensile_stress_in_plane_GPa": -3.6, "mean_bond_lengths_A": {"Ge–Ge": 2.42, "Si–Ge": 2.381, "Si–Si": 2.346}, "band_gap_eV": {"HSE06": 0.759, "HSE06 with spin–orbit coupling": 0.673}, "HSE06_valleys_above_conduction_edge_eV": {"Δ": [0.0, 0.0, 0.36], "X": [0.14, 0.15, 0.48], "L": [0.18, 0.2, 0.19, 0.2], "Γ": [0.82]}, "splitting_of_top_two_valence_bands_from_its_parents_under_this_strain_eV": 0.125, "small_cells_own_highest_level_above_the_valence_edge_eV": -0.001, "structure_before_relaxing": {"cell_A": [[7.758, 0.0, 0.0], [0.0, 7.758, 0.0], [0.0, 0.0, 11.482]], "symbols": ["Si", "Ge", "Ge", "Ge", "Si", "Ge", "Ge", "Ge", "Ge", "Ge", "Ge", "Ge", "Si", "Ge", "Ge", "Ge", "Ge", "Ge", "Si", "Si", "Ge", "Ge", "Ge", "Ge", "Ge", "Ge", "Ge", "Ge", "Ge", "Ge", "Ge", "Ge"], "positions_A": [[0.0, 0.0, 0.718], [1.94, 0.0, 2.153], [1.94, 1.94, 3.588], [0.0, 1.94, 5.023], [0.0, 0.0, 6.459], [1.94, 0.0, 7.894], [1.94, 1.94, 9.329], [0.0, 1.94, 10.764], [0.0, 3.879, 0.718], [1.94, 3.879, 2.153], [1.94, 5.819, 3.588], [0.0, 5.819, 5.023], [0.0, 3.879, 6.459], [1.94, 3.879, 7.894], [1.94, 5.819, 9.329], [0.0, 5.819, 10.764], [3.879, 0.0, 0.718], [5.819, 0.0, 2.153], [5.819, 1.94, 3.588], [3.879, 1.94, 5.023], [3.879, 0.0, 6.459], [5.819, 0.0, 7.894], [5.819, 1.94, 9.329], [3.879, 1.94, 10.764], [3.879, 3.879, 0.718], [5.819, 3.879, 2.153], [5.819, 5.819, 3.588], [3.879, 5.819, 5.023], [3.879, 3.879, 6.459], [5.819, 3.879, 7.894], [5.819, 5.819, 9.329], [3.879, 5.819, 10.764]]}, "structure_after_relaxing": {"cell_A": [[7.758, 0.0, 0.0], [0.0, 7.758, 0.0], [0.0, 0.0, 11.41]], "symbols": ["Si", "Ge", "Ge", "Ge", "Si", "Ge", "Ge", "Ge", "Ge", "Ge", "Ge", "Ge", "Si", "Ge", "Ge", "Ge", "Ge", "Ge", "Si", "Si", "Ge", "Ge", "Ge", "Ge", "Ge", "Ge", "Ge", "Ge", "Ge", "Ge", "Ge", "Ge"], "positions_A": [[-0.005, 0.009, 0.725], [1.911, 0.005, 2.129], [1.953, 1.936, 3.593], [-0.027, 1.939, 5.015], [-0.003, 0.005, 6.414], [1.918, 0.008, 7.812], [1.929, 1.936, 9.265], [0.0, 1.913, 10.718], [-0.005, 3.871, 0.723], [1.938, 3.875, 2.151], [1.926, 5.823, 3.571], [-0.0, 5.819, 5.038], [-0.003, 3.874, 6.413], [1.914, 3.871, 7.817], [1.932, 5.822, 9.26], [-0.005, 5.846, 10.725], [3.883, 0.003, 0.72], [5.846, 0.031, 2.151], [5.807, 1.934, 3.592], [3.903, 1.934, 4.963], [3.884, 0.03, 6.39], [5.841, 0.003, 7.817], [5.83, 1.936, 9.265], [3.879, 1.939, 10.686], [3.884, 3.876, 0.72], [5.82, 3.848, 2.175], [5.832, 5.823, 3.57], [3.88, 5.823, 4.985], [3.884, 3.848, 6.389], [5.846, 3.876, 7.823], [5.826, 5.822, 9.259], [3.883, 5.819, 10.692]]}}, "superlattice_before_relaxing": {"cell_A": [[7.758, 0.0, 0.0], [0.0, 7.758, 0.0], [0.0, 0.0, 33.442]], "symbols": ["Si", "Si", "Si", "Si", "Si", "Si", "Si", "Si", "Si", "Si", "Si", "Ge", "Si", "Si", "Si", "Ge", "Ge", "Si", "Si", "Si", "Si", "Si", "Si", "Si", "Si", "Ge", "Si", "Si", "Si", "Si", "Si", "Ge", "Si", "Si", "Si", "Si", "Si", "Si", "Si", "Ge", "Ge", "Si", "Si", "Si", "Si", "Ge", "Si", "Si", "Si", "Ge", "Ge", "Ge", "Si", "Ge", "Ge", "Ge", "Ge", "Ge", "Ge", "Ge", "Si", "Ge", "Ge", "Ge", "Ge", "Ge", "Si", "Si", "Ge", "Ge", "Ge", "Ge", "Ge", "Ge", "Ge", "Ge", "Ge", "Ge", "Ge", "Ge", "Si", "Ge", "Ge", "Ge", "Ge", "Ge", "Ge", "Ge", "Ge", "Ge", "Si", "Si", "Ge", "Ge", "Ge", "Ge"], "positions_A": [[0.001, 0.024, 0.701], [1.919, 0.009, 2.066], [1.937, 1.942, 3.417], [0.003, 1.939, 4.774], [0.003, 0.027, 6.143], [1.943, 0.011, 7.478], [1.94, 1.94, 8.84], [0.004, 1.937, 10.201], [0.023, 3.856, 0.68], [1.942, 3.868, 2.045], [1.959, 5.816, 3.386], [0.003, 5.819, 4.773], [7.758, 3.852, 6.137], [1.939, 3.869, 7.472], [1.935, 5.819, 8.793], [0.004, 5.822, 10.199], [3.879, 0.029, 0.696], [5.84, 0.01, 2.067], [5.822, 1.919, 3.437], [3.876, 1.936, 4.767], [3.876, 0.004, 6.122], [5.815, 0.011, 7.479], [5.819, 1.944, 8.845], [3.876, 1.96, 10.18], [3.855, 3.851, 0.674], [5.816, 3.869, 2.045], [5.799, 5.839, 3.407], [3.876, 5.823, 4.765], [3.879, 3.875, 6.116], [5.819, 3.869, 7.473], [5.823, 5.816, 8.799], [3.876, 5.797, 10.176], [0.001, 0.024, 11.585], [1.919, 0.009, 12.95], [1.937, 1.942, 14.301], [0.003, 1.939, 15.658], [0.023, 3.856, 11.564], [1.942, 3.868, 12.929], [1.959, 5.816, 14.271], [0.003, 5.819, 15.657], [3.879, 0.029, 11.581], [5.84, 0.01, 12.951], [5.822, 1.919, 14.322], [3.876, 1.936, 15.652], [3.855, 3.851, 11.558], [5.816, 3.869, 12.93], [5.799, 5.839, 14.291], [3.876, 5.823, 15.649], [7.753, 0.009, 17.051], [1.911, 0.005, 18.456], [1.953, 1.936, 19.92], [7.731, 1.939, 21.342], [7.755, 0.005, 22.74], [1.918, 0.008, 24.138], [1.929, 1.936, 25.592], [0.0, 1.913, 27.045], [7.753, 3.871, 17.05], [1.938, 3.875, 18.477], [1.926, 5.823, 19.897], [7.758, 5.819, 21.365], [7.755, 3.874, 22.74], [1.914, 3.871, 24.143], [1.932, 5.822, 25.586], [7.754, 5.846, 27.052], [3.883, 0.003, 17.047], [5.846, 0.031, 18.477], [5.807, 1.934, 19.919], [3.903, 1.934, 21.289], [3.884, 0.03, 22.716], [5.841, 0.003, 24.144], [5.83, 1.936, 25.591], [3.879, 1.939, 27.013], [3.884, 3.876, 17.047], [5.82, 3.848, 18.502], [5.832, 5.823, 19.897], [3.88, 5.823, 21.311], [3.884, 3.848, 22.716], [5.846, 3.876, 24.15], [5.826, 5.822, 25.586], [3.883, 5.819, 27.018], [7.753, 0.009, 28.462], [1.911, 0.005, 29.866], [1.953, 1.936, 31.33], [7.731, 1.939, 32.752], [7.753, 3.871, 28.46], [1.938, 3.875, 29.888], [1.926, 5.823, 31.308], [7.758, 5.819, 32.775], [3.883, 0.003, 28.457], [5.846, 0.031, 29.888], [5.807, 1.934, 31.329], [3.903, 1.934, 32.7], [3.884, 3.876, 28.457], [5.82, 3.848, 29.912], [5.832, 5.823, 31.307], [3.88, 5.823, 32.722]]}, "superlattice_after_relaxing": {"cell_A": [[7.758, 0.0, 0.0], [0.0, 7.758, 0.0], [0.0, 0.0, 33.442]], "symbols": ["Si", "Si", "Si", "Si", "Si", "Si", "Si", "Si", "Si", "Si", "Si", "Ge", "Si", "Si", "Si", "Ge", "Ge", "Si", "Si", "Si", "Si", "Si", "Si", "Si", "Si", "Ge", "Si", "Si", "Si", "Si", "Si", "Ge", "Si", "Si", "Si", "Si", "Si", "Si", "Si", "Ge", "Ge", "Si", "Si", "Si", "Si", "Ge", "Si", "Si", "Si", "Ge", "Ge", "Ge", "Si", "Ge", "Ge", "Ge", "Ge", "Ge", "Ge", "Ge", "Si", "Ge", "Ge", "Ge", "Ge", "Ge", "Si", "Si", "Ge", "Ge", "Ge", "Ge", "Ge", "Ge", "Ge", "Ge", "Ge", "Ge", "Ge", "Ge", "Si", "Ge", "Ge", "Ge", "Ge", "Ge", "Ge", "Ge", "Ge", "Ge", "Si", "Si", "Ge", "Ge", "Ge", "Ge"], "positions_A": [[-0.003, 0.007, 0.726], [1.925, 0.013, 2.07], [1.939, 1.944, 3.421], [0.004, 1.94, 4.775], [0.004, 0.028, 6.144], [1.943, 0.012, 7.479], [1.94, 1.941, 8.84], [0.004, 1.937, 10.2], [0.02, 3.872, 0.702], [1.953, 3.865, 2.042], [1.965, 5.814, 3.385], [0.006, 5.819, 4.772], [7.759, 3.852, 6.138], [1.939, 3.869, 7.473], [1.935, 5.819, 8.792], [0.004, 5.822, 10.197], [3.884, 0.038, 0.694], [5.835, 0.008, 2.081], [5.82, 1.921, 3.444], [3.876, 1.936, 4.773], [3.875, 0.005, 6.125], [5.816, 0.011, 7.479], [5.819, 1.944, 8.845], [3.875, 1.962, 10.18], [3.86, 3.844, 0.657], [5.807, 3.871, 2.053], [5.793, 5.838, 3.416], [3.874, 5.823, 4.772], [3.879, 3.875, 6.119], [5.82, 3.869, 7.473], [5.823, 5.815, 8.798], [3.875, 5.795, 10.175], [0.001, 0.024, 11.582], [1.918, 0.009, 12.948], [1.933, 1.938, 14.299], [0.003, 1.916, 15.657], [0.024, 3.855, 11.562], [1.939, 3.869, 12.932], [1.956, 5.819, 14.274], [-0.002, 5.844, 15.664], [3.878, 0.029, 11.578], [5.841, 0.011, 12.945], [5.825, 1.915, 14.319], [3.876, 1.934, 15.634], [3.854, 3.852, 11.562], [5.819, 3.868, 12.93], [5.802, 5.843, 14.285], [3.881, 5.824, 15.632], [7.757, 0.033, 17.05], [1.913, 0.009, 18.453], [1.957, 1.935, 19.919], [7.731, 1.939, 21.336], [7.755, 0.004, 22.734], [1.917, 0.007, 24.134], [1.927, 1.936, 25.59], [-0.001, 1.911, 27.048], [7.752, 3.845, 17.052], [1.944, 3.87, 18.472], [1.926, 5.823, 19.89], [7.757, 5.818, 21.358], [7.754, 3.874, 22.734], [1.912, 3.872, 24.139], [1.931, 5.822, 25.585], [7.753, 5.847, 27.053], [3.878, 0.003, 17.03], [5.843, 0.035, 18.469], [5.802, 1.933, 19.917], [3.905, 1.935, 21.289], [3.884, 0.03, 22.712], [5.843, 0.003, 24.139], [5.831, 1.936, 25.588], [3.88, 1.939, 27.012], [3.885, 3.876, 17.021], [5.813, 3.843, 18.496], [5.831, 5.824, 19.887], [3.88, 5.822, 21.305], [3.884, 3.849, 22.713], [5.847, 3.876, 24.145], [5.827, 5.822, 25.583], [3.884, 5.819, 27.018], [7.751, 0.008, 28.467], [1.913, 0.004, 29.866], [1.956, 1.933, 31.331], [7.735, 1.935, 32.752], [7.753, 3.872, 28.465], [1.938, 3.876, 29.893], [1.93, 5.827, 31.313], [7.762, 5.823, 32.78], [3.884, 0.004, 28.459], [5.844, 0.031, 29.899], [5.803, 1.937, 31.339], [3.9, 1.953, 32.71], [3.884, 3.875, 28.46], [5.82, 3.848, 29.919], [5.829, 5.821, 31.321], [3.876, 5.806, 32.741]]}, "run_times": ["r²SCAN+rVV10 relaxation of a strained layer in VASP, 2 runs (32 atoms): 1,633 to 1,816 s each on 16 vCPUs (AMD EPYC).", "r²SCAN and HSE06 levels of a strained layer in VASP, 2 runs (32 atoms): 864 to 2,617 s each on 16 vCPUs (AMD EPYC).", "r²SCAN levels of a strained layer, without and with spin–orbit coupling, in VASP, 2 runs (32 atoms): 269 to 844 s each on 16 vCPUs (AMD EPYC, Intel Xeon).", "r²SCAN relaxation of the superlattice in VASP (96 atoms): 540 s on 60 vCPUs (Intel Xeon)."]}